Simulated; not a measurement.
{"material": "amorphous Sn₁₃Se₈₇", "family": "selector and phase-change alloys", "design": {"base": "Se", "second": "Sn", "second_percent": 13, "third": null, "third_percent": 0, "fourth": null, "fourth_percent": 0}, "nominal_atomic_percent": {"Se": 87.0, "Sn": 13.0}, "method": "A learned potential (a NEP) cooled 6 melts of about 100 atoms (starting temperature 1200 K) at 0.7 K/ps, under 0.3 GPa, and another, PET-MAD, annealed them. r²SCAN+rVV10 then relaxed each glass's atoms and volume at 0 K. The melts were cooled under a load, which was chosen to bring six trial glasses near their measured densities. So fast a quench leaves more disorder than a real glass has, and the composition may really crystallise or unmix. The cells were relaxed in r²SCAN+rVV10 at one k-point, without spin, first by VASP and then more tightly by our DFT code, which moved a cell's atoms by up to 1.35 Å. The density, the neighbours, the spectrum and HSE06's levels are our DFT code's, of the cells as it left them. The moduli, the formation energy and any dielectric constant are VASP's, of the cells as VASP had left them. A cell counts as relaxed if no force is over 0.15 eV/Å. A learned potential proposes how the ions follow a strain or a field, and directions in which it slides are pinned. That can leave one cell's modulus a fifth too high. The moduli are Voigt's averages, an upper bound. Neighbours are counted within 0.4 Å of the sum of their covalent radii but not across four-membered rings, and their means are over the atoms. The mean bond length averages each kind of bond's median. The formation energy is from the elements' crystals and molecules, whose runs had their own cutoff and k-meshes, with no correction. The electrons' responses are plain r²SCAN's. The spectrum is our DFT code's, of independent electrons on a 2×2×2 mesh, with the empty bands raised by HSE06's shift. Tauc's line is fitted where α is 100,000 to 400,000 per cm. The index is at 1550 nm, from that spectrum alone. The index leaves out the defects' absorption, below the Tauc gap or under 0.25 eV in r²SCAN. From that cut up to the foot of the range of Tauc's fit, or to 0.2 eV above the cut if that is higher, ε₂ is capped by a curve of Tauc's form, (1 − cut/E)², which is scaled to meet the spectrum there, so that ε₂ falls to zero with no step. That shape is a choice. The index's standard error holds the cut and the cap still. A nearly gapless cell's index can be a fifth from the others'. In plain r²SCAN the mean gap of the cells is 0.92 eV at Γ, but 0.82 eV on the spectrum's mesh, so a gap at Γ can overstate a cell's band gap.", "check_against_measurements": {"summary": "Against measurements on chalcogenide films and glasses, this method's mean error, and its root-mean-square error in a change, were: density 3% low and 4% (32 cases, and 1 with no value); Young's modulus 14% low and 20% (32 cases); index 7% high and 11% (18 cases); dielectric constant κ 4% high and 24% (8 cases, and 2 with no value); Tauc gap 22% low and 29% (27 cases). Over amorphous materials of all sorts, they were 1% high and 2% for 50 bond lengths, and 1% high and 13% for 53 coordination numbers. Between like materials the Tauc gap did no better than predicting no change. There were too few cases to judge dielectric constant κ. No formation energy or thermal conductivity was compared. The check didn't have the cap on the spectrum, or our DFT code's relaxation, spectra and levels, so the errors with those are untested.", "properties": {"density": {"bar": "met", "least_change_taken_as_resolved": "10%"}, "Young's modulus": {"bar": "missed, with an error in a change of 20%, against a bar of 13% and 44% for predicting no change", "least_change_taken_as_resolved": "22%"}, "refractive index": {"bar": "missed, with an error in a change of 11%, against a bar of 3.5% and 22% for predicting no change", "least_change_taken_as_resolved": "13%"}, "mean bond length": {"bar": "missed, with an error in a change of 2.7% among films, against a bar of 2% and 22% for predicting no change", "least_change_taken_as_resolved": "4%"}, "mean coordination number": {"bar": "missed, with an error in a change of 13% (15% among films), against a bar of 10% and 69% for predicting no change", "least_change_taken_as_resolved": "17%"}}, "failed": {"Tauc gap, between like materials": "an error in a change of 29%, against a bar of 9% and 24% for predicting no change"}}, "density_g_per_cm3": {"mean": 4.482, "standard_error": 0.024, "cells": 6}, "youngs_modulus_gpa": null, "refractive_index": {"mean": 2.712, "standard_error": 0.02, "cells": 6}, "static_dielectric_constant": {"mean": 9.379, "standard_error": 0.188, "cells": 3}, "tauc_gap_ev": {"mean": 1.396, "standard_error": 0.048, "cells": 6}, "mean_coordination": {"mean": 2.28, "standard_error": 0.009, "cells": 6}, "mean_bond_length_angstrom": {"mean": 2.461, "standard_error": 0.001, "cells": 6}, "formation_energy_ev_per_atom": {"mean": -0.053, "standard_error": 0.002, "cells": 6}, "reuss_lower_bound_on_youngs_modulus_gpa": null, "neighbours": {"Se": {"Se": {"number": 1.402, "median_distance_angstrom": 2.357}, "Sn": {"number": 0.609, "median_distance_angstrom": 2.581}}, "Sn": {"Se": {"number": 4.077, "median_distance_angstrom": 2.581}}}, "spectrum": {"note": "Near and below the gap it includes the defect states that so fast a quench leaves. There one cell's transition can dominate, and so coarse a mesh can exaggerate it.", "photon_energy_ev": [0.4, 0.9, 1.4, 1.9, 2.4, 2.9, 3.4, 3.9, 4.4], "epsilon_2": [0.0, 0.002, 0.21, 1.804, 4.752, 6.943, 7.58, 7.448, 6.919]}, "each_cells_hse06_gap_between_levels_at_gamma_ev": [1.197, 1.798, 1.609, 1.398, 0.981, 1.387], "hse06_shift_of_the_spectrum_ev": 0.537, "each_cells_refractive_index": [2.736, 2.656, 2.679, 2.674, 2.78, 2.747], "notes_on_the_results": {"why_null": "Values of youngs_modulus_gpa and reuss_lower_bound_on_youngs_modulus_gpa that aren't known to be sound are left out.", "remarks": ["Cell 1 gave no response to a field. As VASP had left it, its gap in r²SCAN is under 0.25 eV, which is too narrow for a finite field.", "HSE06's highest filled and lowest empty levels at Γ may be a defect's.", "HSE06's shift is how much further apart it puts the six levels on each side of the gap, on average, than r²SCAN does.", "Tauc's line is fitted to the cells' mean r²SCAN spectrum of independent electrons, raised by HSE06's shift, where α is 100,000 to 400,000 cm⁻¹.", "The cells that have a spectrum have a mean density of 4.482 g/cm³.", "The index depends on the place and the shape of its cut. With a linear ramp from 0.2 eV below the cut to 0.2 eV above it, in place of the cap, it would be 2.719."]}, "run_times": ["melt and quench on a learned NEP in LAMMPS, and an anneal on PET-MAD-S 1.6, 6 runs (100 atoms): 993 to 1,337 s each on 4 vCPUs (AMD EPYC, Intel Xeon).", "r²SCAN+rVV10 relaxation in our DFT code, 6 runs (100 atoms): 81 to 218 s each on 8 vCPUs (AMD EPYC, Intel Xeon).", "r²SCAN optical spectrum and HSE06 levels in our DFT code, 6 runs (100 atoms): 106 to 261 s each on 16 vCPUs (AMD EPYC)."]}